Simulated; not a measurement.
{"subject": "A step of wet etching: the As–O bond of As(OH)₂–OAs(OH)₂, attacked in water by H₃O⁺ (hydrolysis), with 3 further water molecules", "context": "The cluster is a free molecule that stands for one site of the native oxide of a III–V compound of As, with no lattice to hold it. The etchant is met in acid baths. Clusters and etchants are crossed systematically, so this needn't be a workable etch, and one step's rate isn't a film's etch rate.", "cluster_smiles": "O[As](O)[O:2][As:1](O)O", "etchant_smiles": "[OH3+:3]", "numbered_atoms": "1 is the centre, 2 leaves it, and 3 or an atom like it attacks. Protons on N, O, S and halogens are free to move, so the names are of the starting forms.", "total_charge": 1, "method": {"search": "A learned potential (OrbMol-v2), with a correction for the solvent that we fitted to DFT, searched at random for the complexes, intermediates and saddles, with protons passing directly or by way of the other molecules. It kept only paths on which the named etchant breaks the named bond, though a water may bind the centre too, and which leave the cluster's other bonds whole. So an attack by another of the molecules, on another bond or on a capping group may be faster. Most of that search ran on a quicker network that we taught to copy the potential, which then refined the lowest. All structures are closed shells, so no path by way of radicals, or of the solid's own electrons and holes, was searched.", "structures_and_vibrations": "B3LYP-D4 in PySCF, in a C-PCM continuum of water with SMD's radii (but at least 2 Å for metals), then converged the lowest candidates, followed each saddle downhill to both its ends by relaxations in short steps, and gave the vibrations, by differences of its forces. Its basis is def2-SVP on H to F, and def2-TZVP on heavier atoms without the main groups' f functions, with diffuse functions on N, chalcogens and halogens. Every structure, vibration and energy here is from DFT or beyond. ", "energies": "Final energies are single points by PySCF, in the def2-TZVPD basis with density fitting, in SMD's continuum of water at 25 °C, with SMD18's radii for Br and I and at least 2 Å for each metal. Elements past Kr have def2's scalar-relativistic core potentials, and there is no other relativity, no spin–orbit coupling and no counterpoise correction. The second continuum is C-PCM, with 1.2 times the van der Waals radii (1.32 Å for H, and at least 2.4 Å for metals) and no surface tensions. The values in a vacuum are on the same structures. There most ions with two or more negative charges don't bind their last electrons, which only the basis holds in. CCSD(T) is a composite estimate of its basis limit in a vacuum, with ωB97M-V's solvation energy added: Hartree–Fock in quadruple zeta, MP2's correlation extrapolated from triple and quadruple zeta (both by PySCF), and Psi4's DLPNO-CCSD(T) less its local MP2 in triple zeta, with its normal cut-offs, but for a tight one on pairs and looser ones on triples. The bases are jun-cc-pV(n+d)Z for H, B to F and Al to Cl, cc-pwCVnZ for the d block, and aug-cc-pwCVnZ less its highest diffuse shell for the heavier p block, with core potentials from Cu on. The d block's outer cores and the heavier p block's d shells are correlated, and other cores are frozen. On 14 small reactions of ours, the local approximation was 0.014 eV (0.6% of their mean size) from canonical CCSD(T) on average, and at most 0.04 eV (3%), and bound every complex a little too weakly.", "charges_and_bond_orders": "Charges, Wiberg's bond orders (both in intrinsic atomic orbitals) and frontier levels are ωB97M-V's in SMD. Atoms are numbered by their lines in that point's own structure, and angles are in degrees.", "free_energies": "A free energy adds to each method's energy the zero-point and thermal terms of a rigid rotor and harmonic oscillator, with Grimme's free-rotor entropy for soft modes, at 1 mol/L. Each state is the lowest arrangement that was found for it, with no symmetry number or entropy of conformers, so values are for one bond. Changes of conformer and of hydrogen bonds, the moves of protons away from an intermediate's centre or within the reactants' and products' complexes, and a metal's uptake of water are all taken to be fast.", "barriers_and_rates": "The barrier is the largest rise in free energy along the path, from the separate reactants, their complex, or any intermediate that is reached before that rise's top. B3LYP-D4, with estimated thermal terms, judges which minima off the path are so reached. But where such a minimum seemed deep enough to raise the barrier, and its way in lay within about 30 kJ/mol of that top, ωB97M-V at 25 °C settles it for all methods. Every method's barrier is along the path that is lowest by ωB97M-V, which needn't be its own lowest. Rates are Eyring's, with no tunnelling or recrossing. The continuum is that of pure water at 25 °C at every temperature, which is a rough stand-in for a hot or concentrated bath, and its own entropy is counted in the energy. Bringing molecules together costs a gas's entropy here, so a barrier from the separate reactants probably grows too fast with temperature, by roughly 15 kJ/mol in 100 K, and these rates give no reliable activation energy."}, "known_errors": "These calculations missed their check against measurements, in every method. On 31 measured rates of molecules in water, ωB97M-V's barriers are 13 kJ/mol (17%) off on average, which is over a hundredfold in rate. It orders 49 of 53 clearly different pairs of molecules' rates rightly, but its differences are about as far off as the measured ones are large. Against 19 etch rates of Si, Ge and their compounds, each taken as one site's barrier, it's 27 kJ/mol (30%) off, and orders only 16 of 21 clear pairs rightly, so it doesn't predict selectivities. Its 22 activation energies are 30 kJ/mol (51%) too low on average. No molecule tested an oxidation, fluoride's attack on Si, or any bond of Si or Ge but Si–O, and nothing tested HfO₂, ZrO₂, a low-k film or any III–V compound but AlN. H₃O⁺ has to stay beside the bond, and one of its own few waters attacks, so its barrier is probably higher than in a bath. Water's own path also runs in such a bath, so a barrier above water's doesn't mean that this etchant slows the step. In our own tests, three new searches in place of the one, with an earlier and less thorough way of following them up, moved 102 barriers by 4 kJ/mol (6%) on average, 13 of them by over 10, and by at most 26. Converging and vibrating the structures again in a triple-zeta basis on every atom moved 21 smaller cases' barriers by 1.2 kJ/mol (1.4%) on average, and by at most 4. The forces leave out the grid's response. Adding it, on a finer grid, moved 34 structures' free energies by 0.3 kJ/mol on average (0.4% of a typical barrier), and by at most 3.", "separate_reactants": {"about": "The zero of every level is the cluster alone at 1 mol/L, and the etchant together with its waters at 1 mol/L, each in the continuum.", "cluster": {"centre": "As5", "centre's_charge": 1.36, "centre's_neighbours": [{"atoms": "As5–O4", "group": "O(As), which leaves", "length_ang": 1.821, "bond_order": 0.78, "charge": -0.9, "hydrogen_bonds_accepted": 0}, {"atoms": "As5–O6", "group": "OH", "length_ang": 1.848, "bond_order": 0.74, "charge": -0.83, "hydrogen_bonds_accepted": 1, "angle_from_the_leaving_atom": 98}, {"atoms": "As5–O7", "group": "OH", "length_ang": 1.797, "bond_order": 0.83, "charge": -0.86, "hydrogen_bonds_accepted": 0, "angle_from_the_leaving_atom": 99}], "highest_filled_eV": -9.56, "lowest_empty_eV": 1.063}, "etchant_with_its_waters": {"molecules": "H₃O⁺ + 3 H₂O", "highest_filled_eV": -12.24, "imaginary_modes_counted_as_real_per_cm": ["30i"]}}, "mechanism": "associative: the centre takes a new group, and the bond breaks afterwards", "lowest_path_found": [{"point": "the reactants' complex", "molecules": "As₂H₄O₅ + H₃O⁺ + 3 H₂O", "free_energy_at_25_C_kJ_per_mol": {"ωB97M-V": 13.8, "PBE0-D3(BJ)": 5.9, "r²SCAN-D4": 1.8, "LC-ωPBE-D3(BJ)": 15.7, "ωB97M-V in C-PCM": 15.6}, "energy_without_thermal_terms_by_ωB97M-V_kJ_per_mol": -49.7, "centre": "As5", "centre's_charge": 1.39, "centre's_neighbours": [{"atoms": "As5–O4", "group": "O(As), which leaves", "length_ang": 1.802, "bond_order": 0.8, "charge": -0.89, "hydrogen_bonds_accepted": 0}, {"atoms": "As5–O6", "group": "OH", "length_ang": 1.835, "bond_order": 0.76, "charge": -0.82, "hydrogen_bonds_accepted": 1, "angle_from_the_leaving_atom": 95}, {"atoms": "As5–O7", "group": "OH", "length_ang": 1.824, "bond_order": 0.77, "charge": -0.81, "hydrogen_bonds_accepted": 1, "angle_from_the_leaving_atom": 89}]}, {"point": "saddle 1", "what": "Between the two ends of its descents, As5–O11 forms.", "unstable_mode_per_cm": "86i", "that_mode_mostly_changes": ["As5–O11"], "free_energy_at_25_C_kJ_per_mol": {"ωB97M-V": 57.5, "PBE0-D3(BJ)": 59.0, "r²SCAN-D4": 58.7, "LC-ωPBE-D3(BJ)": 64.9, "ωB97M-V in C-PCM": 82.7}, "energy_without_thermal_terms_by_ωB97M-V_kJ_per_mol": -3.1, "note": "By ωB97M-V, with the thermal terms, it lies under a neighbouring minimum, and so is no barrier from that side.", "centre": "As5", "centre's_charge": 1.42, "centre's_neighbours": [{"atoms": "As5–O4", "group": "OH(As), which leaves", "length_ang": 1.957, "bond_order": 0.58, "charge": -0.73, "hydrogen_bonds_accepted": 0}, {"atoms": "As5–O6", "group": "OH", "length_ang": 1.79, "bond_order": 0.85, "charge": -0.8, "hydrogen_bonds_accepted": 1, "angle_from_the_leaving_atom": 94}, {"atoms": "As5–O7", "group": "OH", "length_ang": 1.81, "bond_order": 0.83, "charge": -0.8, "hydrogen_bonds_accepted": 1, "angle_from_the_leaving_atom": 94}, {"atoms": "As5–O11", "group": "OH₂", "length_ang": 3.08, "bond_order": 0.04, "charge": -0.83, "hydrogen_bonds_accepted": 0, "angle_from_the_leaving_atom": 165}]}, {"point": "intermediate 1", "what": "an adduct", "molecules": "As₂H₇O₆⁺ + 3 H₂O", "free_energy_at_25_C_kJ_per_mol": {"ωB97M-V": 57.8, "PBE0-D3(BJ)": 57.8, "r²SCAN-D4": 54.1, "LC-ωPBE-D3(BJ)": 68.2, "ωB97M-V in C-PCM": 67.0}, "energy_without_thermal_terms_by_ωB97M-V_kJ_per_mol": -9.1, "centre": "As5", "centre's_charge": 1.41, "centre's_neighbours": [{"atoms": "As5–O4", "group": "OH(As), which leaves", "length_ang": 2.23, "bond_order": 0.32, "charge": -0.78, "hydrogen_bonds_accepted": 0}, {"atoms": "As5–O6", "group": "OH", "length_ang": 1.794, "bond_order": 0.84, "charge": -0.82, "hydrogen_bonds_accepted": 1, "angle_from_the_leaving_atom": 89}, {"atoms": "As5–O7", "group": "OH", "length_ang": 1.812, "bond_order": 0.82, "charge": -0.8, "hydrogen_bonds_accepted": 1, "angle_from_the_leaving_atom": 91}, {"atoms": "As5–O11", "group": "OH₂", "length_ang": 2.2, "bond_order": 0.34, "charge": -0.7, "hydrogen_bonds_accepted": 0, "angle_from_the_leaving_atom": 174}]}, {"point": "saddle 2", "what": "Between the two ends of its descents, As5–O4 breaks and H24 moves from O11 to O9.", "unstable_mode_per_cm": "628i", "that_mode_mostly_changes": ["O11–H24", "O9–H24"], "free_energy_at_25_C_kJ_per_mol": {"ωB97M-V": 55.4, "PBE0-D3(BJ)": 51.4, "r²SCAN-D4": 45.1, "LC-ωPBE-D3(BJ)": 59.5, "ωB97M-V in C-PCM": 65.6}, "energy_without_thermal_terms_by_ωB97M-V_kJ_per_mol": -6.1, "note": "By ωB97M-V, with the thermal terms, it lies under a neighbouring minimum, and so is no barrier from that side.", "centre": "As5", "centre's_charge": 1.4, "centre's_neighbours": [{"atoms": "As5–O4", "group": "OH(As), which leaves", "length_ang": 2.702, "bond_order": 0.1, "charge": -0.84, "hydrogen_bonds_accepted": 0}, {"atoms": "As5–O6", "group": "OH", "length_ang": 1.8, "bond_order": 0.82, "charge": -0.83, "hydrogen_bonds_accepted": 1, "angle_from_the_leaving_atom": 84}, {"atoms": "As5–O7", "group": "OH", "length_ang": 1.818, "bond_order": 0.81, "charge": -0.81, "hydrogen_bonds_accepted": 1, "angle_from_the_leaving_atom": 90}, {"atoms": "As5–O11", "group": "OH", "length_ang": 1.929, "bond_order": 0.61, "charge": -0.73, "hydrogen_bonds_accepted": 1, "angle_from_the_leaving_atom": 172}], "other_changing_bonds": [{"atoms": "O9–H24", "length_ang": 1.188, "bond_order": 0.44}, {"atoms": "O11–H24", "length_ang": 1.236, "bond_order": 0.4}]}, {"point": "the products' complex", "molecules": "2 AsH₃O₃ + H₃O⁺ + 2 H₂O", "free_energy_at_25_C_kJ_per_mol": {"ωB97M-V": 22.8, "PBE0-D3(BJ)": 15.0, "r²SCAN-D4": 12.8, "LC-ωPBE-D3(BJ)": 22.9, "ωB97M-V in C-PCM": 29.1}, "energy_without_thermal_terms_by_ωB97M-V_kJ_per_mol": -46.6, "centre": "As5", "centre's_charge": 1.37, "centre's_neighbours": [{"atoms": "As5–O4", "group": "OH(As), which leaves", "length_ang": 3.874, "bond_order": 0, "charge": -0.81, "hydrogen_bonds_accepted": 1}, {"atoms": "As5–O6", "group": "OH", "length_ang": 1.834, "bond_order": 0.76, "charge": -0.82, "hydrogen_bonds_accepted": 1}, {"atoms": "As5–O7", "group": "OH", "length_ang": 1.842, "bond_order": 0.74, "charge": -0.81, "hydrogen_bonds_accepted": 1}, {"atoms": "As5–O11", "group": "OH", "length_ang": 1.782, "bond_order": 0.87, "charge": -0.85, "hydrogen_bonds_accepted": 0}]}], "barrier": {"at_25_C_kJ_per_mol": {"ωB97M-V": 57.8, "PBE0-D3(BJ)": 59.0, "r²SCAN-D4": 58.7, "LC-ωPBE-D3(BJ)": 68.2, "ωB97M-V in C-PCM": 82.7}, "range_over_the_methods_kJ_per_mol": 24.9, "that_range_as_percent_of_ωB97M-V's_barrier": 43, "by_ωB97M-V_it_runs": "from the separate reactants to intermediate 1", "its_parts_by_ωB97M-V_kJ_per_mol": {"energy_in_a_vacuum": -52.8, "the_continuum": 43.7, "zero_point_energy": 11.6, "thermal_enthalpy": -0.9, "minus_T_times_entropy": 56.2}, "the_same_rise_by_the_structures'_B3LYP-D4_kJ_per_mol": 46.2}, "rates": [{"celsius": 25, "barrier_by_ωB97M-V_kJ_per_mol": 57.8, "log10_of_the_rate_per_second_with_1_mol_per_L_of_etchant": {"ωB97M-V": 2.7, "PBE0-D3(BJ)": 2.5, "r²SCAN-D4": 2.5, "LC-ωPBE-D3(BJ)": 0.8, "ωB97M-V in C-PCM": -1.7}, "log10_of_the_dilute_rate_constant_from_the_separate_reactants_by_ωB97M-V_L_per_mol_s": 2.7}, {"celsius": 80, "barrier_by_ωB97M-V_kJ_per_mol": 68.1, "log10_of_the_rate_per_second_with_1_mol_per_L_of_etchant": {"ωB97M-V": 2.8, "PBE0-D3(BJ)": 2.6, "r²SCAN-D4": 2.7, "LC-ωPBE-D3(BJ)": 1.3, "ωB97M-V in C-PCM": -0.9}}, {"celsius": 160, "barrier_by_ωB97M-V_kJ_per_mol": 83.0, "log10_of_the_rate_per_second_with_1_mol_per_L_of_etchant": {"ωB97M-V": 2.9, "PBE0-D3(BJ)": 2.9, "r²SCAN-D4": 2.9, "LC-ωPBE-D3(BJ)": 1.7, "ωB97M-V in C-PCM": 0.0}}], "net_reaction": {"about": "That bond's reaction with the neutral reagent, between separate molecules in the continuum with no explicit water, each at 1 mol/L but for water, which is pure. Against eight measured equilibria, ωB97M-V's net reactions are 28 kJ/mol (109%) too favourable for the four in which HF replaces a borate's OH, and 6 (47%) off on average for the rest.", "smiles": "O + O[As](O)O[As](O)O >> O[As](O)O + O[As](O)O", "free_energy_at_25_C_kJ_per_mol": {"ωB97M-V": -12.7, "PBE0-D3(BJ)": -11.5, "r²SCAN-D4": -16.2, "LC-ωPBE-D3(BJ)": -11.2, "CCSD(T)": -10.4, "ωB97M-V in C-PCM": -9.1}, "energy_without_thermal_terms_by_ωB97M-V_kJ_per_mol": 17.9}, "starts_in_the_search": 9600, "series": ["M(OH)₂–OM(OH)₂, in which what changes is the element M", "As(OH)₂–OAs(OH)₂ with each etchant"], "structures_ang": {"the separate cluster": ["O -0.747 1.045 1.390", "As 0.690 1.654 0.398", "O 1.780 0.318 0.911", "O 0.170 0.983 -1.211", "As -0.522 -0.645 -1.642", "O 0.636 -1.676 -0.636", "O -1.847 -0.708 -0.430", "H -1.339 1.792 1.585", "H 1.476 -0.529 0.504", "H 1.302 -2.069 -1.226", "H -1.599 -0.164 0.357"], "the reactants' complex": ["O -0.935 -2.360 -1.594", "As -1.873 -0.818 -1.841", "O -0.451 -0.070 -2.701", "O -1.432 -0.165 -0.203", "As -2.346 1.125 0.662", "O -1.018 2.382 0.507", "O -1.754 0.451 2.250", "O 1.058 1.602 -1.108", "O 0.913 0.157 2.713", "O 2.125 -0.077 0.461", "O 1.529 -2.410 -0.428", "H -1.514 -3.048 -1.222", "H -0.757 0.342 -3.527", "H -1.420 3.239 0.281", "H -2.232 0.871 2.986", "H 0.339 1.973 -0.540", "H 0.568 1.033 -1.748", "H -0.056 0.299 2.559", "H 1.214 0.937 3.204", "H 1.645 0.027 1.363", "H 1.710 0.622 -0.193", "H 0.641 -2.387 -0.868", "H 1.897 -1.009 0.095", "H 2.148 -2.717 -1.109"], "saddle 1": ["O -2.443 -1.787 -2.556", "As -1.964 -0.082 -2.609", "O -0.209 -0.394 -2.991", "O -1.718 0.062 -0.702", "As -0.539 -0.993 0.450", "O 0.934 -0.650 -0.507", "O -0.925 -2.557 -0.374", "O 1.325 1.942 0.465", "O 1.644 0.722 2.958", "O -1.309 2.466 -0.016", "O 1.742 -1.980 2.270", "H -1.910 -2.287 -1.892", "H 0.170 0.388 -3.431", "H 0.716 -0.629 -1.473", "H -1.476 -3.103 0.216", "H 2.039 2.494 0.110", "H 1.365 1.089 -0.023", "H -1.624 1.066 -0.419", "H 1.532 1.235 2.125", "H 0.841 0.902 3.470", "H -0.343 2.413 0.202", "H -1.754 2.711 0.810", "H 2.189 -2.006 1.411", "H 1.719 -1.022 2.505"], "intermediate 1": ["O -2.388 -1.976 -2.352", "As -2.124 -0.233 -2.593", "O -0.314 -0.378 -2.902", "O -1.958 0.125 -0.777", "As -0.591 -0.871 0.677", "O 0.776 -0.577 -0.447", "O -0.987 -2.501 -0.008", "O 1.394 1.930 0.535", "O 1.986 0.503 2.874", "O -1.199 2.607 -0.267", "O 0.924 -1.760 2.001", "H -1.863 -2.311 -1.585", "H -0.007 0.382 -3.426", "H 0.462 -0.504 -1.389", "H -1.638 -2.950 0.561", "H 2.109 2.442 0.127", "H 1.346 1.083 0.033", "H -1.761 1.104 -0.617", "H 1.858 1.099 2.099", "H 2.939 0.514 3.052", "H -0.280 2.473 0.066", "H -1.677 3.033 0.460", "H 1.581 -2.270 1.496", "H 1.413 -0.965 2.382"], "saddle 2": ["O -2.026 -2.096 -2.511", "As -2.077 -0.325 -2.753", "O -0.240 -0.123 -2.887", "O -2.177 0.046 -0.979", "As -0.400 -1.072 0.720", "O 0.828 -0.496 -0.463", "O -0.611 -2.674 -0.113", "O 1.359 1.884 0.759", "O 2.015 0.363 2.811", "O -1.237 2.521 -0.299", "O 1.012 -1.646 1.903", "H -1.503 -2.339 -1.710", "H -0.030 0.707 -3.347", "H 0.433 -0.322 -1.363", "H -1.269 -3.209 0.366", "H 2.063 2.447 0.401", "H 1.308 1.092 0.167", "H -1.900 0.981 -0.782", "H 1.797 1.058 2.110", "H 1.565 0.630 3.632", "H -0.367 2.399 0.141", "H -1.781 2.997 0.346", "H 1.693 -2.171 1.441", "H 1.544 -0.650 2.408"], "the products' complex": ["O 0.963 -1.815 -1.658", "As 0.617 -2.856 -0.195", "O -0.357 -1.673 0.764", "O 2.264 -2.410 0.444", "As 1.967 1.440 0.136", "O 0.824 0.699 1.363", "O 1.058 0.876 -1.363", "O -1.360 2.493 1.334", "O -2.448 -0.784 -0.732", "O -1.416 1.506 -1.105", "O 3.184 0.144 0.251", "H 0.374 -2.075 -2.387", "H 0.121 -0.815 0.949", "H 0.072 1.319 1.502", "H 1.038 -0.117 -1.446", "H -1.450 1.959 -0.204", "H 2.413 -2.825 1.311", "H -1.163 3.438 1.441", "H -3.269 -0.756 -0.217", "H -1.763 -1.184 -0.134", "H -0.420 1.281 -1.261", "H -1.892 0.591 -0.977", "H 2.801 -0.770 0.322", "H -2.158 2.333 1.863"]}, "run_times": ["search by a learned potential (OrbMol-v2) plus a model of solvation (24 atoms): 504 s on 32 vCPUs (AMD EPYC).", "convergence of saddles, with the descents to their ends, by B3LYP-D4 in C-PCM water, in PySCF, 3 runs (24 atoms): 853 to 1,997 s each on 8 vCPUs (AMD EPYC).", "relaxation of the lowest candidates by B3LYP-D4 in C-PCM water, in PySCF, 3 runs (24 atoms): 598 to 650 s each on 8 vCPUs (AMD EPYC, Intel Xeon).", "vibrations by B3LYP-D4 in C-PCM water, in PySCF, 6 runs (11 to 24 atoms): 98 to 1,131 s each on 16 vCPUs (AMD EPYC).", "def2-TZVPD single points in PySCF, in four functionals in SMD water, and in ωB97M-V also in C-PCM and a vacuum, 11 runs (3 to 24 atoms): 18 to 1,661 s each on 4 vCPUs (AMD EPYC, Intel Xeon).", "search by a learned potential (OrbMol-v2) plus a model of solvation, 2 runs (11 to 13 atoms): 75 to 310 s each on 16 vCPUs (AMD EPYC, Intel Xeon).", "relaxation of the lowest candidates by B3LYP-D4 in C-PCM water, in PySCF, 4 runs (3 to 13 atoms): 17 to 191 s each on 4 vCPUs (AMD EPYC).", "vibrations by B3LYP-D4 in C-PCM water, in PySCF, 3 runs (3 to 13 atoms): 7 to 149 s each on 4 vCPUs (AMD EPYC, Intel Xeon).", "search by a learned potential (OrbMol-v2) plus a model of solvation, 2 runs (3 to 7 atoms): 10 to 149 s each on 4 vCPUs (AMD EPYC)."]}